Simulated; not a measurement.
{"material": "IrSn4", "space_group": "I4_1/acd (142)", "method": "Plane-wave PAW DFT in our DFT code, on a perfect, fully ordered crystal, which may really be disordered, or stable only at another pressure or temperature. The main method, r²SCAN, relaxed it at 0 K within its space group, and searched its primitive cell for a lower electronic or magnetic state. Its Fermi surface is in r²SCAN, PBEsol, LAK (the meta-GGA of Lebeda, Aschebrock and Kümmel), HSE06 and r²SCAN with spin–orbit coupling, all from that structure and any moments, with no further search. Spin–orbit coupling is left out unless it's named. The interpolated bands were cut into sheets at a row of energies, for a thermal mean at 295 K, and Chambers's formula was summed over the electrons' semiclassical orbits on them, without magnetic breakdown. Except in any section on phonons, the scattering isn't calculated. Every state is assumed to have either the same mean free path λ or the same relaxation time, whose size then cancels from the weak-field Hall coefficient. In r²SCAN, PBEsol, LAK, HSE06 and r²SCAN with spin–orbit coupling the sheets are the program's coarser ones, since the run with the usual ones failed. The Hall tensors for assumed scattering in r²SCAN, PBEsol, LAK, HSE06 and r²SCAN with spin–orbit coupling, at 295 K, and any bands' parts of them, come instead from further runs, in which our own code summed the weak-field limit of Chambers's formula over the sheets' triangles, with no orbits. Those sheets were cut at the usual accuracy, though in PBEsol without the program's optional refinement.", "definitions": "The Hall tensor R is that of E = (R B) × J, and is negative for electrons. Its mean is a third of its trace. The Hall density is 1/|eR|, from that mean, and counts the carriers only for a single round pocket. ρλ is the resistivity times an equal path, and its mean is that of the mean conductivity. The Hall mobility is the size of the mean R over the mean resistivity, so in an anisotropic metal it mixes directions. It's left out where the anisotropy is extreme, or puts it above the mobility for every choice of axes. The ballistic conductance is per area of the named plane. x lies along a, y in the plane of a and b, and z at right angles to both.", "tests": "Our tests, as shares of a Hall tensor's largest component (or of 0.5e-10 m³/C, if that is more), for assumed scattering: in the main method, finer meshes and sheets moved about 4,000 metals' tensors at 0 K by a median 0.3%, about one in 100 by over 10%, and the worst by 56%. Our own sum over the triangles stands in for the orbits where the usual sheets failed, where ρλ differs over tenfold between directions, or where the tensors at 0 and 295 K lie very far apart. In PBEsol, VASP with BoltzTraP2 repeated 131 cells of up to 8 atoms within a median 2.5% for equal paths and 5% for equal times, though a tenth were over about 20% off, and the worst 73%. The finer settings moved the mean transverse magnetoresistance at 100 T nm by a median 0.3% of itself and up to 20%, where it's over 0.001%. HSE06's k-mesh is twice as coarse as the others', and neither it nor the phonons' meshes were tested.", "lab_check": "Our Hall coefficients missed their lab check, which was fixed beforehand for equal paths. In 15 nonmagnetic compounds at room temperature, two of them silicides and none an aluminide, the main method's differed from the measured ones by a median 59%, with one sign wrong, and 5 of 14 elements' signs were wrong too. For equal times the compounds' differed by 57%, with no sign wrong. With the phonons' own scattering they differed by 39%, with no sign wrong, in the 14 that gave a value. Most of the measurements are of films or were read off figures, and three doubtful ones were left out. Other studies of three of our worst misses, which we looked for only afterwards, differ from those used by up to tenfold and lie nearer to ours, so these figures may overstate our errors up to twofold.", "series": ["The Ir–Sn system: Hall coefficients"], "doubts": ["Some of these results are doubtful; see the notes after them."], "with_the_phonons'_scattering": "Its phonons weren't calculated, so its stability is unchecked too.", "Hall_coefficient_at_295_K_for_assumed_scattering_1e-10_m3_C": {"r²SCAN": {"equal_mean_free_paths": {"field along a": 3.09, "field along c": 3.19, "mean": 3.12}, "equal_relaxation_times": {"field along a": 7.1, "field along c": 7.51, "mean": 7.24}}, "PBEsol": {"equal_mean_free_paths": {"field along a": 4.05, "field along c": 3.02, "mean": 3.71}, "equal_relaxation_times": {"field along a": 7.36, "field along c": 7.38, "mean": 7.37}}, "LAK": {"equal_mean_free_paths": {"field along a": 4.79, "field along c": 2.68, "mean": 4.09}, "equal_relaxation_times": {"field along a": 7.03, "field along c": 7.05, "mean": 7.04}}, "HSE06": {"equal_mean_free_paths": {"field along a": 2.58, "field along c": 1.27, "mean": 2.14}, "equal_relaxation_times": {"field along a": 5.8, "field along c": 6.98, "mean": 6.2}}, "r²SCAN with spin–orbit coupling": {"equal_mean_free_paths": {"field along a": 0.16, "field along c": -0.073, "mean": 0.082}, "equal_relaxation_times": {"field along a": 3.29, "field along c": 6.37, "mean": 4.32}}}, "its_mean_for_equal_paths": {"sign": "All 5 methods with a value have it positive, though they share that assumption.", "range_across_methods_1e-10_m3_C": 4.01, "as_percent_of_their_mean_size": 150.0}, "from_that_mean": {"r²SCAN": {"sign": "as of holes", "Hall_density_1e22_per_cm3": 2.0, "Hall_density_per_atom": 0.463, "Hall_mobility_for_each_nm_of_path_cm2_V_s": 1.38}, "PBEsol": {"sign": "as of holes", "Hall_density_1e22_per_cm3": 1.68, "Hall_density_per_atom": 0.391, "Hall_mobility_for_each_nm_of_path_cm2_V_s": 1.64}, "LAK": {"sign": "as of holes", "Hall_density_1e22_per_cm3": 1.53, "Hall_density_per_atom": 0.354, "Hall_mobility_for_each_nm_of_path_cm2_V_s": 1.76}, "HSE06": {"sign": "as of holes", "Hall_density_1e22_per_cm3": 2.92, "Hall_density_per_atom": 0.677, "Hall_mobility_for_each_nm_of_path_cm2_V_s": 0.92}, "r²SCAN with spin–orbit coupling": {"sign": "as of holes", "Hall_density_1e22_per_cm3": 76.1, "Hall_density_per_atom": 17.7, "Hall_mobility_for_each_nm_of_path_cm2_V_s": 0.0326}}, "by_band_in_r²SCAN_for_equal_paths": {"about": "The bands near the Fermi level, upwards in energy, but for those with next to no part. Two that a screw axis sticks together on a face of the zone count as one.", "bands": [{"percent_of_the_conductivity": 11.5, "part_of_the_mean_Hall_coefficient_1e-10_m3_C": 2.94}, {"percent_of_the_conductivity": 31.8, "part_of_the_mean_Hall_coefficient_1e-10_m3_C": 4.06}, {"percent_of_the_conductivity": 35.7, "part_of_the_mean_Hall_coefficient_1e-10_m3_C": 1.18}, {"percent_of_the_conductivity": 20.9, "part_of_the_mean_Hall_coefficient_1e-10_m3_C": -5.05}]}, "magnetoresistance": {"about": "The rise of the resistivity in a field, in % and to no finer than 0.001, for equal paths. It depends only on the field times the path. A mean is over fields and currents along x, y and z. These values have no lab check.", "transverse_mean": {"r²SCAN": {"100 T nm": 5.5, "1000 T nm": 91.0}, "PBEsol": {"100 T nm": 5.7, "1000 T nm": 91.0}, "LAK": {"100 T nm": 5.1, "1000 T nm": 84.0}, "HSE06": {"100 T nm": 5.4, "1000 T nm": 93.0}, "r²SCAN with spin–orbit coupling": {"100 T nm": 4.3, "1000 T nm": 90.0}}, "longitudinal_mean": {"r²SCAN": {"100 T nm": 2.4, "1000 T nm": 30.0}, "PBEsol": {"100 T nm": 2.7, "1000 T nm": 33.0}, "LAK": {"100 T nm": 2.1, "1000 T nm": 24.0}, "HSE06": {"100 T nm": 2.1, "1000 T nm": 27.0}, "r²SCAN with spin–orbit coupling": {"100 T nm": 1.8, "1000 T nm": 29.0}}, "in_r²SCAN_at_100_T_nm": {"field along x": {"current along x": 1.9, "current along y": 4.0, "current along z": 8.0}, "field along y": {"current along x": 4.0, "current along y": 1.9, "current along z": 8.0}, "field along z": {"current along x": 4.4, "current along y": 4.4, "current along z": 3.3}}}, "Fermi_surface": {"r²SCAN": {"rho_lambda_1e-16_ohm_m2": {"along a": 20.5, "along c": 28.3, "mean": 22.6}, "mean_speed_1e5_m_s": 7.22, "ballistic_conductance_1e15_S_m2": {"(001)": 0.27, "(100)": 0.34, "(110)": 0.351, "(101)": 0.341, "(111)": 0.351}}, "PBEsol": {"rho_lambda_1e-16_ohm_m2": {"along a": 21.1, "along c": 26.3, "mean": 22.6}, "mean_speed_1e5_m_s": 6.89, "ballistic_conductance_1e15_S_m2": {"(001)": 0.285, "(100)": 0.335, "(110)": 0.343, "(101)": 0.338, "(111)": 0.343}}, "LAK": {"rho_lambda_1e-16_ohm_m2": {"along a": 20.6, "along c": 31.4, "mean": 23.2}, "mean_speed_1e5_m_s": 7.55, "ballistic_conductance_1e15_S_m2": {"(001)": 0.246, "(100)": 0.334, "(110)": 0.347, "(101)": 0.334, "(111)": 0.346}}, "HSE06": {"rho_lambda_1e-16_ohm_m2": {"along a": 20.8, "along c": 30.4, "mean": 23.3}, "mean_speed_1e5_m_s": 8.13, "ballistic_conductance_1e15_S_m2": {"(001)": 0.254, "(100)": 0.331, "(110)": 0.345, "(101)": 0.333, "(111)": 0.345}}, "r²SCAN with spin–orbit coupling": {"rho_lambda_1e-16_ohm_m2": {"along a": 22.7, "along c": 32.1, "mean": 25.1}, "mean_speed_1e5_m_s": 6.11, "ballistic_conductance_1e15_S_m2": {"(001)": 0.242, "(100)": 0.31, "(110)": 0.313, "(101)": 0.312, "(111)": 0.314}}}, "at_0_K": {"Hall_coefficient_1e-10_m3_C": {"r²SCAN": {"equal_mean_free_paths": {"field along a": 2.28, "field along c": 4.19, "mean": 2.92}, "equal_relaxation_times": {"field along a": 6.71, "field along c": 7.65, "mean": 7.02}}}, "largest_change_of_a_component_with_finer_meshes_and_sheets_in_r²SCAN": {"equal_mean_free_paths": {"1e-10_m3_C": 0.018, "percent_of_the_largest_component": 0.4}, "equal_relaxation_times": {"1e-10_m3_C": 0.026, "percent_of_the_largest_component": 0.3}}}, "copper_calculated_likewise": {"Hall_coefficient_at_295_K_1e-10_m3_C": {"with_the_phonons'_scattering": {"r²SCAN": -0.399, "PBEsol": -0.389, "RPBE": -0.477}, "equal_mean_free_paths": {"r²SCAN": -0.357, "PBEsol": -0.358, "LAK": -0.35, "HSE06": -0.375}, "equal_relaxation_times": {"r²SCAN": -0.452, "PBEsol": -0.453, "LAK": -0.444, "HSE06": -0.472}}, "transverse_magnetoresistance_at_100_T_nm_percent": {"r²SCAN": 0.027, "PBEsol": 0.027, "LAK": 0.027, "HSE06": 0.028}}, "structure_in_r²SCAN": {"conventional_cell": {"lengths_A": [6.34, 6.34, 23.0823], "angles_deg": [90.0, 90.0, 90.0]}, "primitive_vectors_A": [[-3.17, 3.17, 11.5411], [3.17, -3.17, 11.5411], [3.17, 3.17, -11.5411]], "fractional_sites": [["Ir", 0.25, 0.25, 0.0], ["Ir", 0.0, 0.5, 0.5], ["Ir", 0.5, 0.0, 0.5], ["Ir", 0.75, 0.75, 0.0], ["Sn", 0.3886, 0.7393, 0.001], ["Sn", 0.7383, 0.3876, 0.999], ["Sn", 0.4893, 0.9883, 0.8507], ["Sn", 0.1376, 0.6386, 0.1493], ["Sn", 0.5117, 0.0107, 0.1493], ["Sn", 0.8614, 0.3624, 0.8507], ["Sn", 0.1124, 0.7617, 0.001], ["Sn", 0.7607, 0.1114, 0.999], ["Sn", 0.3614, 0.5107, 0.499], ["Sn", 0.0117, 0.8624, 0.501], ["Sn", 0.2607, 0.2617, 0.6493], ["Sn", 0.6124, 0.6114, 0.3507], ["Sn", 0.2383, 0.2393, 0.3507], ["Sn", 0.8886, 0.8876, 0.6493], ["Sn", 0.6376, 0.4883, 0.499], ["Sn", 0.9893, 0.1386, 0.501]]}, "notes_on_the_results": {"doubts": ["In HSE06 the program warned of a possible lower state, with a gap or unpaired spins, though true metals can get that warning too. None was searched for.", "In r²SCAN its bands' parts of the mean Hall coefficient for equal paths nearly cancel, so unequal scattering could change even its sign.", "In HSE06 and r²SCAN with spin–orbit coupling the Hall tensor's terms change sharply with energy, which our row of energies may not resolve, so at 295 K it may be 10% off or more."]}, "run_times": ["relaxation of the crystal in our DFT code, with no result as it ran out of memory: 965 s on 32 vCPUs (AMD EPYC).", "r²SCAN relaxation of the crystal, with a search for lower electronic states, in our DFT code (20 atoms): 152 s on one H100.", "r²SCAN Fermi sheets at 295 K, with their orbits in a magnetic field, in our DFT code, in which at least one calculation stopped for want of memory: 432 s on 16 vCPUs (AMD EPYC 9755).", "r²SCAN Fermi sheets at 295 K, with their orbits in a magnetic field, in our DFT code (20 atoms): 370 s on 16 vCPUs (AMD EPYC 9755).", "r²SCAN Fermi sheets at 0 K, with their orbits in a magnetic field, in our DFT code, 2 runs (20 atoms): 99 to 623 s each on 16 vCPUs (AMD EPYC 9R45, Intel Xeon).", "PBEsol Fermi sheets at 295 K, with their orbits in a magnetic field, in our DFT code, in which at least one calculation stopped for want of memory: 178 s on 16 vCPUs (AMD EPYC).", "PBEsol Fermi sheets at 295 K, with their orbits in a magnetic field, in our DFT code (20 atoms): 396 s on 16 vCPUs (AMD EPYC 9755).", "LAK Fermi sheets at 295 K, with their orbits in a magnetic field, in our DFT code, in which at least one calculation stopped for want of memory: 253 s on 16 vCPUs (AMD EPYC).", "LAK Fermi sheets at 295 K, with their orbits in a magnetic field, in our DFT code (20 atoms): 224 s on 16 vCPUs (Intel Xeon).", "HSE06 Fermi sheets at 295 K, with their orbits in a magnetic field, in our DFT code, in which at least one calculation stopped for want of memory: 892 s on 16 vCPUs (AMD EPYC 9755).", "HSE06 Fermi sheets at 295 K, with their orbits in a magnetic field, in our DFT code (20 atoms): 147 s on 16 vCPUs (AMD EPYC 9R45).", "r²SCAN with spin–orbit coupling Fermi sheets at 295 K, with their orbits in a magnetic field, in our DFT code, in which at least one calculation stopped for want of memory, 2 runs: 373 to 548 s each on 16 vCPUs (AMD EPYC 9755).", "r²SCAN with spin–orbit coupling Fermi sheets at 295 K, with their orbits in a magnetic field, in our DFT code (20 atoms): 614 s on 32 vCPUs (Intel Xeon).", "r²SCAN Fermi sheets at 295 K, for the sum over their triangles, in our DFT code (20 atoms): 1,492 s on 16 vCPUs (AMD EPYC 9755).", "PBEsol Fermi sheets at 295 K, for the sum over their triangles, in our DFT code (20 atoms): 229 s on 16 vCPUs (Intel Xeon).", "LAK Fermi sheets at 295 K, for the sum over their triangles, in our DFT code, 2 runs (20 atoms): 371 to 2,320 s each on 16 vCPUs (Intel Xeon).", "HSE06 Fermi sheets at 295 K, for the sum over their triangles, in our DFT code, 2 runs (20 atoms): 790 to 3,556 s each on 16 vCPUs (AMD EPYC, Intel Xeon).", "r²SCAN with spin–orbit coupling Fermi sheets at 295 K, for the sum over their triangles, in our DFT code, in which at least one calculation stopped for want of memory: 519 s on 16 vCPUs (Intel Xeon).", "r²SCAN with spin–orbit coupling Fermi sheets at 295 K, for the sum over their triangles, in our DFT code, in which at least one calculation stopped for want of memory (20 atoms): 556 s on 32 vCPUs (AMD EPYC).", "r²SCAN with spin–orbit coupling Fermi sheets at 295 K, for the sum over their triangles, in our DFT code (20 atoms): 1,660 s on 32 vCPUs (AMD EPYC)."]}